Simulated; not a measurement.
{"formula": "C18H14MnN8O4", "space_group": "P-1", "property": "Bader charges", "method": {"name": "r²SCAN+rVV10, with Bader's analysis of the density", "program": "our DFT code", "known_error": "In our tests on over 100 crystals, our DFT code's and VASP's mean charges of an element differed by 0.01 e in the median, and by about 0.3 e at most, in perchlorates, where our DFT code's match a calculation with all the electrons."}, "notes": ["Sites are numbered by element in the order of the structure's list, and are given only where an element's atoms differ by 0.05 e or more.", "A Bader charge is not an oxidation state: in a salt it's usually smaller, and in an alloy it also counts how the atoms share the space.", "Our own script averages the atoms' charges, and gives any maximum of the density on a bond between two like atoms of a non-metal or metalloid to those atoms.", "The remaining notes are on the crystal's structure and ground state.", "Without a U, the gap in r²SCAN+rVV10 of a compound with moments on an open d shell can be several times too narrow.", "r²SCAN+rVV10 can choose the wrong magnetic order, or give one to a crystal that really has none."], "caution": "The crystal's structure or ground state is in some doubt; see the notes after the results.", "values": {"mean_charges_e": {"Mn": 1.62, "C": 0.61, "O": -1.2, "N": -1.35, "H": 0.22}, "charges_of_unlike_sites_e": {"C1": 0.41, "C2": 0.94, "C3": 0.74, "C4": -0.01, "C5": 0.24, "C6": 0.98, "C7": 0.27, "C8": 0.94, "C9": 0.95, "O1": -1.27, "O2": -1.14, "N1": -1.38, "N2": -1.32, "N3": -1.38, "N4": -1.3, "H1": 0.64, "H2": 0.06, "H3": 0.07, "H4": 0.63, "H5": 0.05, "H6": 0.03, "H7": 0.04}, "mean_basin_volumes_Å3": {"Mn": 9.8, "C": 9.4, "O": 15.7, "N": 21.2, "H": 5.5}}, "structure": {"cell": {"a": 8.066, "b": 8.013, "c": 9.123, "alpha": 85.81, "beta": 70.74, "gamma": 68.36}, "sites": [["Mn", "1a", 0, 0, 0], ["C", "2i", 0.0981, 0.4925, 0.6945], ["C", "2i", 0.1852, 0.5665, 0.0523], ["C", "2i", 0.2358, 0.3187, 0.2315], ["C", "2i", 0.2649, 0.5279, 0.5831], ["C", "2i", 0.2849, 0.3921, 0.0843], ["C", "2i", 0.2858, 0.0853, 0.4144], ["C", "2i", 0.36, 0.1656, 0.2791], ["C", "2i", 0.4433, 0.298, 0.9575], ["C", "2i", 0.4471, 0.9106, 0.8007], ["O", "2i", 0.055, 0.0254, 0.2135], ["O", "2i", 0.0699, 0.3894, 0.3402], ["N", "2i", 0.1076, 0.7086, 0.0169], ["N", "2i", 0.2215, 0.0205, 0.5255], ["N", "2i", 0.2863, 0.9756, 0.8656], ["N", "2i", 0.4297, 0.7717, 0.1521], ["H", "2i", 0.0408, 0.9879, 0.6914], ["H", "2i", 0.0805, 0.5235, 0.8141], ["H", "2i", 0.1091, 0.3542, 0.6809], ["H", "2i", 0.1766, 0.9369, 0.214], ["H", "2i", 0.2552, 0.6646, 0.6015], ["H", "2i", 0.2763, 0.5078, 0.4627], ["H", "2i", 0.3925, 0.4332, 0.6026]], "relaxed_in": "r²SCAN+rVV10", "starting_structure": "a measured one from the Crystallography Open Database"}, "ground_state": {"method": "r²SCAN+rVV10", "program": "our DFT code", "energy_above_hull_meV_per_atom": 344, "magnetic_order": "ferromagnetic", "kind_of_order_is_decided_in_this_method": false}, "notes_on_the_results": {"notes": ["The basins leave out 6% of the cell, where the density is under 0.001 electrons per bohr³.", "The remaining notes are on the crystal's structure and ground state.", "Its volume ends 8% smaller than in the measured structure from which it began. The calculation leaves out thermal and zero-point expansion.", "The magnetic order is undecided, since the lowest states are too close to rank with confidence. The spins lie 8.0 Å or more apart and hardly couple, so they would be paramagnetic at all but the lowest temperatures.", "The gap depends on the order: in r²SCAN+rVV10 and on the same k-points, another state, with opposed spins and no net moment, has a gap that is 0.07 eV wider."]}, "run_times": {"this_property": ["Our DFT code, r²SCAN+rVV10 single point with Bader charges (45 atoms, 100 k-points, spin-polarised): 84 s on 16 vCPUs (AMD EPYC)."]}}